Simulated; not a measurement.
{"title": "Selective deposition: a molecule's loss from a full layer of Si(nPr)(OMe)₃ [trimethoxy(propyl)silane] on amorphous WO₃ with 4.1 OH per nm² (a model of tungsten's native oxide), by H₂ [hydrogen]", "notation": "A star marks what is bound to the surface. Where an atom or a bond is called the face's, it may be the layer's.", "scope": "Only a few sorts of loss were searched, and “the by-product” is whatever leaves the layer. No other isomer of what leaves was searched.", "series": [{"series": "Selective deposition: a molecule's loss from a layer of Si(nPr)(OMe)₃ [trimethoxy(propyl)silane] on each surface, by H₂ [hydrogen]", "what_changes": "the surface"}, {"series": "Selective deposition: a molecule's loss from a layer of each inhibitor on amorphous WO₃ with 4.1 OH per nm² (a model of tungsten's native oxide), by H₂ [hydrogen]", "what_changes": "the inhibitor"}, {"series": "Selective deposition: a molecule's loss from a layer of Si(nPr)(OMe)₃ [trimethoxy(propyl)silane] on amorphous WO₃ with 4.1 OH per nm² (a model of tungsten's native oxide), by each co-reactant", "what_changes": "the co-reactant"}], "method": {"slab": "The slab is a free film of fixed area, which a learned potential quenched from the melt, gave three split water molecules on top, and annealed. r²SCAN+rVV10 then relaxed it, and found no lower form in three anneals of 2 ps from 700 K. Its lower part is held, and its back is bare. It carries a layer of SiC₅H₁₃O₂ from Si(nPr)(OMe)₃, held by Si–O bonds, in place of some of the face's H (Si(nPr)(OMe)₃ + H* → SiC₅H₁₃O₂* + CH₄O), with 3 in the cell, or 2.0 per nm². Learned potentials proposed that packing, and it's full by our own criterion. For each sort of loss up to three molecules were tried, from the half that the potential finds better held (or the nearest pairs, for a disulfide), and the easiest is given. A weaker one may go sooner, and the last ones later. For this record DFT relaxed all but the 41 held atoms of the slab's 165 (W₂₄Si₃C₁₅H₄₂O₈₁), in a periodic cell of 13.00 by 13.00 Å at 120° (1.46 nm²) that is 32.5 Å high.", "dft": "Plane-wave PAW DFT, with a cutoff of 540 eV (around which the plane waves fade out), the Γ point alone, Gaussian smearing of 0.01 eV and a dipole correction. Each gas is one molecule in a box, at the same cutoff. Structures were converged on r²SCAN+rVV10's own forces, to 0.03 eV/Å unless a doubt says otherwise, by our optimiser, in which a learned potential only chooses the next point. Each energy is then a single point with a search for lower electronic states, magnetic ones included. The values in HSE06-D3(BJ), optB88-vdW, rev-vdW-DF2 and ωB97M-V are such single points on r²SCAN+rVV10's structures, and not those methods' own minima or saddles.", "search_for_poses": "The bound state is the lowest unreacted one that the searches for reactions met, so only places near the reacting sites were tried.", "search_for_reactions": "The sorts of reaction were chosen by rule, from the molecule's groups and the face's sites. Each was searched with the potential PET-MAD (PET-MAD-S 1.6, learned from r²SCAN without spin), with D3(BJ) added, from many docked starts at a few sites of each kind, by climbing from half-made bonds and by driving them. DFT followed the likeliest paths of the likeliest sorts, going by their tops and by how firmly their products are held. A product is its own path's unless its outcome says otherwise, and a lower one may lie at another site. A saddle has a negative curvature in DFT, and was followed down on both sides. No barrier was searched for between the gas, the bound state and a path's own start. A lower path, or another reaction altogether, may exist.", "warnings": "The optimiser's points go through the program's interface for dynamics, which can warn of a trajectory's energy whenever the search jumps to an unrelated structure. A real change of electronic state at a given structure shows against its single point, and is then listed as a doubt.", "states": "All of these are r²SCAN+rVV10's, unless a key names another method. An atom's number is its place in the cell, and a bonded neighbour is any atom within about 1.3 times the sum of the covalent radii, which at a saddle can be a mere contact. Energies count from the surface before the step, with any arriving gas far away. An imaginary wavenumber is from DFT's curvature along a direction that the optimiser's model gave, so its size is a lower limit. A slab's gap and edges are those of the whole thin slab at its k-points, surface states and underside included, so they aren't the material's own. Where a molecule has no bound empty level, its LUMO is a state of its box. The dipole is the whole cell's, and is positive where its positive end is on top. Lists of vibrations hold the other atoms still, and so can give a smaller imaginary one. Positions are those of the molecule and the atoms that hold it, with the vacuum along +z."}, "known_errors": ["This method's transition states missed our check against measurements: r²SCAN+rVV10 put 18 of 19, mostly of small molecules on silicon and metals, lower against the gas than experiments do, and was off by 0.38 eV on average (76% of their mean size, or 3.7 decades in a rate at 250 °C), and rev-vdW-DF2 by 0.30 eV (59%). A second check judged r²SCAN+rVV10's mean errors by pass marks that we fixed beforehand. Its measurements are mostly of small molecules, and its desorptions mostly of weakly bound ones, near 200 K. The 55 free-energy barriers to desorption from metals were 22% off, mostly too high, which passes, but is no better than guessing one value for all (rev-vdW-DF2 was 30% off, mostly too low, and misses). Without Au and Ag r²SCAN+rVV10's error is 32%, which would miss. The 31 on bare oxides and graphite were 18% off, which passes (rev-vdW-DF2 was 29% off, and misses). The 20 prefactors of desorption were 1.5 decades off, mostly too high, which only just passes, but is no better than guessing one value for all. The 16 free-energy barriers to a first reaction on metals were 26% off, mostly too low, which misses (rev-vdW-DF2 was 26% off, mostly too low, and misses). The 14 free-energy barriers to a layer's decomposition on metals were 51% off, mostly too high, which misses, and is no better than guessing one value for all (rev-vdW-DF2 was 50% off, and misses). The worst was four times too high, in a perfect layer that left its fragments no free site, and 3 more layers gave no value. The 10 chances that a precursor reacts at a collision were 4.2 decades off, too high in 8, which misses, and is no better than guessing one value for all (rev-vdW-DF2 was 4.0 decades off, too high in 8, and misses). About half of those references are our estimates from the dose that saturates a face, whereas the calculation is for its best site. The 12 chances that H₂ or CH₄ reacts at a collision with a metal were 1.6 decades off, too high in 12, which passes (rev-vdW-DF2 was 1.0 decades off, too high in 10, and passes). The 43 full layers' densities were 27% off, which misses. On metals the outcome was right for 42 of 43 molecules that react on heating, and 18 of 27 that leave whole, which misses. Another 5 of its slowest cases hadn't ended. No rate was checked for a precursor of Mo, Ru or Hf, on a native oxide, or for any precursor on a layer.", "Outside the rates, energies are electronic ones, extrapolated to no smearing, with no zero-point, thermal or entropy terms and no spin–orbit coupling. They hold for this slab and coverage, and the slab's size wasn't varied for this case.", "The layer is one small, perfect patch, and its neighbours' rearranging adds noise to every energy. A molecule beside a gap, a step or an earlier loss may go much sooner. One that has made further bonds to the face or to its neighbours, which this layer leaves out, may go much later.", "These are calculated steps on ideal slabs, and no forecast of whether or where a film grows, even where the methods agree. A rule that we built on such steps called 22 of 50 published cases of selective deposition rightly (44%), where always saying “no selectivity” gets 25."], "doubts": ["This is one patch of 1.5 nm² of one glass, whose sites differ from each other and from other patches'. All of its W is W(VI), where a real native oxide has lower oxides and the metal beneath it, which can take or give electrons.", "Some of these results are doubtful; see the notes after them."], "binding": {"value": {"quantity": "adsorption energy, which is negative where it binds. With its sign turned it's the barrier to desorption, if none lies in the way of adsorption", "eV": {"r²SCAN+rVV10": -0.06, "HSE06-D3(BJ)": -0.07, "optB88-vdW": -0.09, "rev-vdW-DF2": -0.06, "ωB97M-V": -0.08}, "agreement": "The slab's 5 methods with dispersion agree on the sign, and span 0.03 eV, about a value near zero."}, "held_by": "no bond or hydrogen bond, going by distances", "shortest_distances_Å": {"its H to the face's H": 2.52}, "states": {"the surface alone": {"bonded_neighbours_Å": {"H132": "C126 1.09", "H133": "C127 1.09"}, "bader_charges_e": {"H132": -0.02, "H133": 0.0}, "gap_eV": {"r²SCAN+rVV10": 2.06, "HSE06-D3(BJ)": 3.1}, "band_edges_from_the_vacuum_eV": {"r²SCAN+rVV10": {"highest_filled": -6.5, "lowest_empty": -4.43}, "HSE06-D3(BJ)": {"highest_filled": -7.31, "lowest_empty": -4.21}}, "dipole_e_Å": 1.11}, "the free molecule": {"bonded_neighbours_Å": {"H166": "H167 0.74", "H167": "H166 0.74"}, "bader_charges_e": {"H166": 0.0, "H167": 0.0}, "homo_lumo_gap_eV": {"r²SCAN+rVV10": 10.91, "HSE06-D3(BJ)": 11.49}}, "the bound molecule": {"bonded_neighbours_Å": {"H132": "C126 1.09", "H133": "C127 1.10", "H166": "H167 0.74", "H167": "H166 0.74"}, "bader_charges_e": {"H132": -0.02, "H133": 0.0, "H166": -0.01, "H167": 0.01, "sum over the atoms from the gas": 0.0}, "gap_eV": {"r²SCAN+rVV10": 2.05, "HSE06-D3(BJ)": 3.09}, "dipole_e_Å": 1.08}}, "vibrations": {"method": "r²SCAN+rVV10, harmonic, with imaginary wavenumbers written as negative", "moving_atoms": "H2", "zero_point_energy_less_the_reactants_eV": 0.05, "wavenumbers_per_cm": [4393, 208, 179, 157, 132, 105]}, "positions_Å": "C126 8.66 1.11 20.08; C127 8.50 1.80 18.71; H132 7.83 1.40 20.73; H133 8.50 2.89 18.82; H166 7.53 4.19 21.15; H167 7.08 3.83 20.68"}, "notes_on_the_binding": ["HSE06-D3(BJ)'s values are less sure, since the program warned of the surface alone and the bound molecule (dispersion reference change)."], "reactions": [{"sort": "the group's replacement by the co-reactant", "equation": "C₅H₁₃O₃Si* + H₂ → C₅H₁₄O₃Si + H*", "reacting_bonds": {"where_the_path's_search_began": "at a W atom bonded to six O, for the first molecule that was tried", "bonds_to_form": ["H167–O56", "H166–W73"], "bonds_to_break": ["H166–H167"], "bonds_free_to_break_or_stay": ["O56–W73"]}, "outcome": "One saddle was found on the path. DFT relaxed another start at this site to a minimum with the by-product still adsorbed, and that gives the products on the surface. This path wasn't joined to it.", "reference": "Its energies count from another form of the surface, 0.03 eV below the prepared one in r²SCAN+rVV10, unlike the binding's. A barrier from the bound molecule, and the rates, take each state from its own form of the surface, and the plain difference of the two states' energies is 0.03 eV smaller.", "values": [{"quantity": "barrier, from the bound molecule to the highest saddle", "eV": {"r²SCAN+rVV10": 2.09, "HSE06-D3(BJ)": 2.07, "optB88-vdW": 2.11, "rev-vdW-DF2": 2.04, "ωB97M-V": 2.27}, "agreement": "The slab's 5 methods with dispersion span 0.23 eV, or 11% of r²SCAN+rVV10's value."}, {"quantity": "energy of the highest saddle, from the reactants apart", "eV": {"r²SCAN+rVV10": 2.03, "HSE06-D3(BJ)": 2.0, "optB88-vdW": 2.03, "rev-vdW-DF2": 1.98, "ωB97M-V": 2.2}, "agreement": "The slab's 5 methods with dispersion agree on the sign, and span 0.22 eV, or 11% of r²SCAN+rVV10's value."}, {"quantity": "reaction energy with all the products on the surface, from the reactants apart", "eV": {"r²SCAN+rVV10": 1.09, "HSE06-D3(BJ)": 0.95, "optB88-vdW": 1.12, "rev-vdW-DF2": 1.08, "ωB97M-V": 0.93}, "agreement": "The slab's 5 methods with dispersion agree on the sign, and span 0.19 eV, or 17% of r²SCAN+rVV10's value."}, {"quantity": "reaction energy with the by-product in the gas, from the reactants apart", "eV": {"r²SCAN+rVV10": 2.27, "HSE06-D3(BJ)": 2.2, "optB88-vdW": 2.54, "rev-vdW-DF2": 2.12, "ωB97M-V": 2.19}, "agreement": "The slab's 5 methods with dispersion agree on the sign, and span 0.42 eV, or 19% of r²SCAN+rVV10's value."}, {"quantity": "desorption energy of the by-product, which includes the surface's relaxation afterwards, with no barrier searched for", "eV": {"r²SCAN+rVV10": 1.18, "HSE06-D3(BJ)": 1.25, "optB88-vdW": 1.42, "rev-vdW-DF2": 1.04, "ωB97M-V": 1.26}, "agreement": "The slab's 5 methods with dispersion agree on the sign, and span 0.38 eV, or 32% of r²SCAN+rVV10's value."}], "notes": ["HSE06-D3(BJ)'s values are less sure, since the program warned of the surface before the step, the saddle, the path's end, the adsorbed complex, the surface after the step and the products together on the surface (dispersion reference change)."], "states": [{"state": "the path's start", "is": "a minimum", "energy_eV": 0.11, "lengths_Å": {"H167–O56": 3.81, "H166–W73": 4.9, "H166–H167": 0.74, "O56–W73": 1.88}}, {"state": "the saddle", "is": "a saddle", "energy_eV": 2.03, "lengths_Å": {"H167–O56": 1.22, "H166–W73": 1.86, "H166–H167": 0.98, "O56–W73": 2.2}, "angles_deg": {"H166–H167–O56": 149, "W73–O56–H167": 65, "H167–H166–W73": 84, "O56–W73–H166": 62}, "imaginary_wavenumber_per_cm": 877, "bonded_neighbours_Å": {"O56": "H167 1.22, Si103 1.64, W73 2.20", "W73": "O38 1.81, O8 1.81, O79 1.95, O90 1.98, O7 2.10, O56 2.20, H166 1.86, H167 2.01", "H166": "H167 0.98, W73 1.86", "H167": "H166 0.98, O56 1.22, W73 2.01"}, "bader_charges_e": {"O56": -1.41, "W73": 3.07, "H166": -0.29, "H167": 0.42}, "gap_eV": {"r²SCAN+rVV10": 2.09, "HSE06-D3(BJ)": 3.13}, "dipole_e_Å": 1.12}, {"state": "the path's end", "is": "a minimum", "energy_eV": 1.41, "lengths_Å": {"H167–O56": 1.01, "H166–W73": 1.67, "H166–H167": 2.95, "O56–W73": 2.19}, "bonded_neighbours_Å": {"O56": "H167 1.01, Si103 1.69, W73 2.19", "W73": "H166 1.67, O38 1.75, O90 1.98, O8 1.98, O7 2.03, O79 2.04, O56 2.19", "H166": "W73 1.67", "H167": "O56 1.01"}, "bader_charges_e": {"O56": -1.44, "W73": 2.9, "H166": -0.17, "H167": 0.66}, "gap_eV": {"r²SCAN+rVV10": 2.25, "HSE06-D3(BJ)": 3.24}, "dipole_e_Å": 1.39}, {"state": "the surface after the step", "is": "a minimum", "lengths_Å": {"H166–W73": 1.73}, "bonded_neighbours_Å": {"W73": "H166 1.73, O38 1.75, O8 1.80, O90 1.93, O79 1.99, O7 2.14", "H166": "W73 1.73"}, "bader_charges_e": {"W73": 2.96, "H166": -0.34}, "gap_eV": {"r²SCAN+rVV10": 2.01, "HSE06-D3(BJ)": 3.06}, "band_edges_from_the_vacuum_eV": {"r²SCAN+rVV10": {"highest_filled": -6.59, "lowest_empty": -4.58}, "HSE06-D3(BJ)": {"highest_filled": -7.4, "lowest_empty": -4.34}}, "dipole_e_Å": 0.99}, {"state": "the leaving gas", "is": "a molecule of SiC₅H₁₄O₃", "lengths_Å": {"H167–O56": 0.96}, "bonded_neighbours_Å": {"O56": "H167 0.96, Si103 1.64", "H167": "O56 0.96"}, "bader_charges_e": {"O56": -1.43, "H167": 0.6}, "homo_lumo_gap_eV": {"r²SCAN+rVV10": 6.56, "HSE06-D3(BJ)": 7.06}}, {"state": "the products together on the surface", "bonded_neighbours_Å": {"O56": "H167 0.96, Si103 1.62", "W73": "H166 1.72, O38 1.75, O8 1.79, O90 1.92, O79 2.02, O7 2.15", "H166": "W73 1.72", "H167": "O56 0.96"}, "bader_charges_e": {"O56": -1.48, "W73": 2.96, "H166": -0.33, "H167": 0.64}, "gap_eV": {"r²SCAN+rVV10": 2.07, "HSE06-D3(BJ)": 3.11}, "dipole_e_Å": 1.08}], "vibrations_at_its_top": {"method": "r²SCAN+rVV10, harmonic, with imaginary wavenumbers written as negative", "moving_atoms": "C5H16O4Si", "zero_point_energy_less_the_reactants_eV": 0.12, "wavenumbers_per_cm": [3142, 3108, 3103, 3094, 3091, 3076, 3068, 3043, 3019, 3016, 3011, 2998, 2991, 2915, 2031, 1804, 1503, 1502, 1499, 1494, 1491, 1490, 1486, 1476, 1472, 1427, 1392, 1353, 1319, 1291, 1240, 1216, 1209, 1204, 1180, 1177, 1160, 1106, 1084, 1075, 1048, 1044, 1017, 932, 900, 893, 826, 808, 771, 762, 722, 657, 519, 471, 412, 400, 385, 345, 302, 284, 268, 252, 237, 213, 182, 169, 166, 143, 136, 122, 115, 97, 96, 82, 77, 59, 42, -868]}, "positions_Å": {"the saddle": "O56 10.99 4.12 16.75; W73 10.21 3.72 14.74; Si103 11.29 5.23 17.92; C104 9.14 6.59 20.40; C105 9.97 7.33 19.36; C106 10.04 6.58 18.02; H107 8.12 6.45 20.04; H108 9.55 5.60 20.61; H109 9.09 7.14 21.34; H110 9.54 8.31 19.18; H111 10.98 7.50 19.76; H112 9.04 6.19 17.76; H113 10.29 7.27 17.21; C114 13.43 6.77 18.38; O115 12.78 5.84 17.51; H116 12.98 7.76 18.28; H117 13.36 6.44 19.42; H118 14.48 6.82 18.09; C119 12.44 3.48 19.55; O120 11.45 4.48 19.35; H121 12.46 3.23 20.61; H122 12.20 2.58 18.98; H123 13.43 3.84 19.25; H166 9.06 3.47 16.18; H167 9.84 3.73 16.72", "the surface after the step": "O7 12.24 4.25 14.67; O8 9.68 5.41 14.58; O38 8.65 2.83 14.60; W73 10.18 3.68 14.61; O79 11.03 1.90 14.87; O90 10.69 3.68 12.75; H166 10.54 3.83 16.30"}}, {"sort": "the group's removal with the co-reactant", "equation": "C₅H₁₃O₂Si* + H₂ → C₅H₁₄O₂Si + H*", "reacting_bonds": {"where_the_path's_search_began": "with its hydrogen going to an O atom bonded to one Si and one W, for the first molecule that was tried", "bonds_to_form": ["Si103–H166", "H167–O56"], "bonds_to_break": ["H166–H167", "Si103–O56"]}, "outcome": "One saddle was found on the path.", "doubts": ["Some of these results are doubtful; see the notes after them."], "values": [{"quantity": "barrier, from the bound molecule to the highest saddle", "eV": {"r²SCAN+rVV10": 2.45, "HSE06-D3(BJ)": 2.44, "optB88-vdW": 2.53, "rev-vdW-DF2": 2.4, "ωB97M-V": 2.67}, "agreement": "The slab's 5 methods with dispersion span 0.27 eV, or 11% of r²SCAN+rVV10's value."}, {"quantity": "energy of the highest saddle, from the reactants apart", "eV": {"r²SCAN+rVV10": 2.4, "HSE06-D3(BJ)": 2.37, "optB88-vdW": 2.44, "rev-vdW-DF2": 2.34, "ωB97M-V": 2.59}, "agreement": "The slab's 5 methods with dispersion agree on the sign, and span 0.25 eV, or 10% of r²SCAN+rVV10's value."}, {"quantity": "reaction energy with all the products on the surface, from the reactants apart", "eV": {"r²SCAN+rVV10": 1.17, "HSE06-D3(BJ)": 1.11, "optB88-vdW": 1.16, "rev-vdW-DF2": 1.1, "ωB97M-V": 1.19}, "agreement": "The slab's 5 methods with dispersion agree on the sign, and span 0.09 eV, or 8% of r²SCAN+rVV10's value."}, {"quantity": "reaction energy with the by-product in the gas, from the reactants apart", "eV": {"r²SCAN+rVV10": 2.08, "HSE06-D3(BJ)": 2.1, "optB88-vdW": 2.3, "rev-vdW-DF2": 1.91, "ωB97M-V": 2.17}, "agreement": "The slab's 5 methods with dispersion agree on the sign, and span 0.39 eV, or 19% of r²SCAN+rVV10's value."}, {"quantity": "desorption energy of the by-product, which includes the surface's relaxation afterwards, with no barrier searched for", "eV": {"r²SCAN+rVV10": 0.9, "HSE06-D3(BJ)": 0.99, "optB88-vdW": 1.14, "rev-vdW-DF2": 0.81, "ωB97M-V": 0.98}, "agreement": "The slab's 5 methods with dispersion agree on the sign, and span 0.33 eV, or 37% of r²SCAN+rVV10's value."}], "notes": ["Where two minima follow each other on the path, the saddle between them wasn't located. They can differ in conformation or in bonding.", "HSE06-D3(BJ)'s values are less sure, since the program warned of the surface before the step, the saddle, the path's end, the adsorbed complex and the surface after the step (dispersion reference change)."], "states": [{"state": "the saddle", "is": "a saddle", "energy_eV": 2.4, "lengths_Å": {"Si103–H166": 1.68, "H167–O56": 1.09, "H166–H167": 1.21, "Si103–O56": 1.78}, "angles_deg": {"H167–H166–Si103": 79, "O56–Si103–H166": 74, "H166–H167–O56": 130, "Si103–O56–H167": 77}, "imaginary_wavenumber_per_cm": 917, "bonded_neighbours_Å": {"O56": "H167 1.09, Si103 1.78, W73 1.99", "Si103": "O120 1.65, O115 1.75, O56 1.78, H166 1.68, H167 1.87, C106 1.87", "H166": "Si103 1.68", "H167": "O56 1.09, Si103 1.87"}, "bader_charges_e": {"O56": -1.36, "Si103": 3.15, "H166": -0.59, "H167": 0.54}, "gap_eV": {"r²SCAN+rVV10": 1.61, "HSE06-D3(BJ)": 2.38}, "dipole_e_Å": 1.01}, {"state": "the path's end", "is": "a minimum", "energy_eV": 1.17, "lengths_Å": {"Si103–H166": 1.48, "H167–O56": 0.98, "H166–H167": 2.28, "Si103–O56": 3.29}, "bonded_neighbours_Å": {"O56": "H167 0.98, W73 1.87", "Si103": "H166 1.48, O120 1.64, O115 1.65, C106 1.86", "H166": "Si103 1.48", "H167": "O56 0.98"}, "bader_charges_e": {"O56": -1.13, "Si103": 3.1, "H166": -0.7, "H167": 0.64}, "gap_eV": {"r²SCAN+rVV10": 2.09, "HSE06-D3(BJ)": 3.12}, "dipole_e_Å": 1.23}, {"state": "the surface after the step", "is": "a minimum", "lengths_Å": {"H167–O56": 0.98}, "bonded_neighbours_Å": {"O56": "H167 0.98, W73 1.86", "H167": "O56 0.98"}, "bader_charges_e": {"O56": -1.12, "H167": 0.64}, "gap_eV": {"r²SCAN+rVV10": 2.06, "HSE06-D3(BJ)": 3.09}, "band_edges_from_the_vacuum_eV": {"r²SCAN+rVV10": {"highest_filled": -6.54, "lowest_empty": -4.48}, "HSE06-D3(BJ)": {"highest_filled": -7.36, "lowest_empty": -4.26}}, "dipole_e_Å": 1.07}], "notes_on_the_results": {"doubts": ["Si103–O56 parted between intermediate 1 and the path's end, where no saddle was located, so the saddles given are those of other parts of the step."]}}], "rates": {"about": "Rates are by transition-state theory, from each named method's energies on r²SCAN+rVV10's structures, with a value for each temperature. The spread is the range of the methods' logarithms. rev-vdW-DF2 and optB88-vdW are close kin, so their agreement shows little. Gases are ideal, with their translation, rigid rotation, symmetry number and spin. Calculated vibrations are r²SCAN+rVV10's harmonic ones, of the whole molecule and of the surface's light atoms that it engages. A small imaginary one counts as real, and any under 50 cm⁻¹ is raised to that. Estimated vibrations come from a rule of ours, which turns a gas's rigid motions into soft vibrations and is fitted to calculated ones, so their prefactors are only typical ones. On 919 calculated states, most of them outside that fit, it misses the free energy's thermal part by 12% on average (about 13-fold in a rate at 280 °C), and by far more with bulky ligands, so it's shifted to match a like calculated state where there is one. Every site is taken to cover 0.2 nm², to match the calculated one, to ignore its neighbours and to trap each molecule that strikes it while it's empty. Desorption follows from that by detailed balance. “At once” marks a constant over kT/h, about 10¹³ s⁻¹, where this theory fails and no spread is given. A reaction's rate is how fast an unreacted site is converted for good, if that were its only reaction. A layer's group that leaves as a molecule counts as lost only once it's in the gas. The rate includes the wait for a molecule, so it can't exceed the collisions, and methods that all reach that limit may still differ on the barrier. Tunnelling, other conformers and a weakly bound molecule's free gliding are left out, so the spread isn't the whole error. These are single steps on an ideal face, and not rates of growth.", "celsius": [150, 250, 350, 450], "gas_pressure_Pa": 10, "log10_collisions_with_a_site_per_second": [5.3, 5.2, 5.2, 5.1], "the_whole_molecule": {"vibrations": "calculated", "entropy_of_adsorption_J_per_mol_K_at_250_C_and_1_bar": -69, "desorption": {"log10_prefactor_per_second_at_250_C": 12.6, "log10_rate_constant_per_second": {"r²SCAN+rVV10": ["at once", 12.9, 12.8, 12.8], "rev-vdW-DF2": ["at once", 12.9, 12.8, 12.8], "optB88-vdW": [12.6, 12.6, 12.6, 12.6], "HSE06-D3(BJ)": [12.8, 12.8, 12.8, 12.7], "ωB97M-V": [12.7, 12.7, 12.7, 12.6], "spread": [null, 0.3, 0.2, 0.2]}}, "log10_share_of_sites_taken_if_it_did_not_react": {"r²SCAN+rVV10": [-7.7, -7.7, -7.7, -7.6], "rev-vdW-DF2": [-7.7, -7.7, -7.7, -7.6], "optB88-vdW": [-7.4, -7.4, -7.4, -7.4], "HSE06-D3(BJ)": [-7.6, -7.6, -7.6, -7.6], "ωB97M-V": [-7.5, -7.5, -7.5, -7.5], "spread": [0.3, 0.3, 0.3, 0.2]}}, "reactions": [{"equation": "C₅H₁₃O₃Si* + H₂ → C₅H₁₄O₃Si + H*", "vibrations": "calculated", "over_its_transition_state_from_the_bound_molecule": {"log10_prefactor_per_second_at_250_C": 10.0, "arrhenius_activation_energy_eV_at_250_C": {"r²SCAN+rVV10": 2.07, "rev-vdW-DF2": 2.02, "optB88-vdW": 2.09, "HSE06-D3(BJ)": 2.05, "ωB97M-V": 2.26}, "log10_rate_constant_per_second": {"r²SCAN+rVV10": [-14.7, -9.9, -6.7, -4.4], "rev-vdW-DF2": [-14.1, -9.4, -6.3, -4.1], "optB88-vdW": [-15.0, -10.2, -6.9, -4.6], "HSE06-D3(BJ)": [-14.4, -9.7, -6.6, -4.3], "ωB97M-V": [-16.9, -11.7, -8.2, -5.7], "spread": [2.8, 2.3, 1.9, 1.6]}}, "log10_reverse_rate_constant_per_second": {"r²SCAN+rVV10": [1.1, 3.1, 4.4, 5.3], "rev-vdW-DF2": [1.6, 3.5, 4.7, 5.6], "optB88-vdW": [1.5, 3.4, 4.7, 5.6], "HSE06-D3(BJ)": [-0.2, 2.0, 3.5, 4.6], "ωB97M-V": [-2.8, -0.1, 1.7, 3.1], "spread": [4.4, 3.6, 3.0, 2.5]}, "desorption_of_its_by_product": {"log10_prefactor_per_second_at_250_C": 18.8, "arrhenius_activation_energy_eV_at_250_C": {"r²SCAN+rVV10": 1.07, "rev-vdW-DF2": 0.94, "optB88-vdW": 1.31, "HSE06-D3(BJ)": 1.14, "ωB97M-V": 1.15}, "log10_rate_constant_per_second": {"r²SCAN+rVV10": [6.0, 8.4, 10.1, 11.2], "rev-vdW-DF2": [7.6, 9.7, 11.2, 12.2], "optB88-vdW": [3.1, 6.1, 8.1, 9.6], "HSE06-D3(BJ)": [5.1, 7.8, 9.5, 10.8], "ωB97M-V": [5.0, 7.6, 9.4, 10.7], "spread": [4.5, 3.6, 3.1, 2.6]}}, "log10_chance_that_a_colliding_molecule_reacts_before_it_leaves": {"r²SCAN+rVV10": [-27.6, -22.8, -19.6, -17.2], "rev-vdW-DF2": [-27.0, -22.3, -19.2, -16.9], "optB88-vdW": [-27.6, -22.8, -19.5, -17.2], "HSE06-D3(BJ)": [-27.3, -22.5, -19.3, -17.0], "ωB97M-V": [-29.6, -24.4, -20.9, -18.4], "spread": [2.6, 2.1, 1.7, 1.5]}, "log10_rate_per_site_per_second_if_it_were_the_only_reaction": {"r²SCAN+rVV10": [-22.4, -17.6, -14.4, -12.1], "rev-vdW-DF2": [-21.8, -17.1, -14.0, -11.7], "optB88-vdW": [-22.3, -17.6, -14.4, -12.1], "HSE06-D3(BJ)": [-22.0, -17.3, -14.2, -11.9], "ωB97M-V": [-24.4, -19.2, -15.8, -13.2], "spread": [2.6, 2.1, 1.8, 1.5]}}, {"equation": "C₅H₁₃O₂Si* + H₂ → C₅H₁₄O₂Si + H*", "vibrations": "calculated and estimated", "over_its_transition_state_from_the_bound_molecule": {"log10_prefactor_per_second_at_250_C": 10.0, "log10_rate_constant_per_second": {"r²SCAN+rVV10": [-19.0, -13.4, -9.7, -7.0], "rev-vdW-DF2": [-18.3, -12.9, -9.2, -6.6], "optB88-vdW": [-19.9, -14.2, -10.3, -7.5], "HSE06-D3(BJ)": [-18.8, -13.3, -9.6, -6.9], "ωB97M-V": [-21.6, -15.5, -11.4, -8.5], "spread": [3.3, 2.6, 2.2, 1.9]}}, "log10_rate_per_site_per_second_if_it_were_the_only_reaction": {"r²SCAN+rVV10": [-26.7, -21.1, -17.4, -14.6], "rev-vdW-DF2": [-26.0, -20.6, -16.9, -14.2], "optB88-vdW": [-27.3, -21.6, -17.7, -14.9], "HSE06-D3(BJ)": [-26.4, -20.9, -17.1, -14.4], "ωB97M-V": [-29.0, -23.0, -18.9, -16.0], "spread": [3.0, 2.4, 2.0, 1.8]}}]}, "notes_on_the_results": {"doubts": ["The layer is crowded, in that its weakest molecule gains 0.3 eV less than a lone one in r²SCAN+rVV10. Any one molecule's loss can relieve that, so a fast loss may only thin the layer.", "D3's coefficients for W switch near these structures, by a step of about 0.13 eV for each such atom, so HSE06-D3(BJ)'s values are less sure."]}, "run_times": ["r²SCAN+rVV10 relaxation, with the learned potential PET-MAD choosing the steps, 12 runs (144 to 167 atoms): 232 to 1,080 s each on 16 vCPUs (AMD EPYC, Intel Xeon).", "r²SCAN+rVV10 single point, with a search for lower electronic states, 19 runs (144 to 167 atoms): 96 to 472 s each on 16 vCPUs (AMD EPYC, Intel Xeon).", "r²SCAN+rVV10 relaxation of a molecule in the DFT code, with the learned potential PET-MAD choosing the steps, 3 runs (2 to 23 atoms): 13 to 67 s each on 8 vCPUs (AMD EPYC, Intel Xeon).", "r²SCAN+rVV10 single point of a molecule in the DFT code, with a search for lower electronic states, 3 runs (2 to 23 atoms): 18 to 58 s each on 8 vCPUs (AMD EPYC, Intel Xeon).", "search for the step's paths with the learned potential PET-MAD and D3(BJ), 2 runs (167 atoms): 5,694 to 6,326 s each on 32 vCPUs (AMD EPYC).", "r²SCAN+rVV10 search for saddles and their ends in the DFT code, with the learned potential PET-MAD choosing the steps, 2 runs (167 atoms): 5,001 to 19,485 s each on 16 vCPUs (Intel Xeon).", "anneals by molecular dynamics, and relaxations with a learned potential, and not DFT, 2 runs (144 to 145 atoms): 49 to 69 s each on one shared H100.", "rev-vdW-DF2 single point of a molecule in the DFT code, with a search for lower electronic states, 3 runs (2 to 23 atoms): 10 to 108 s each on 8 vCPUs (AMD EPYC, Intel Xeon).", "optB88-vdW single point of a molecule in the DFT code, with a search for lower electronic states, 3 runs (2 to 23 atoms): 10 to 112 s each on 8 vCPUs (AMD EPYC, Intel Xeon).", "HSE06-D3(BJ) single point of a molecule in the DFT code, with a search for lower electronic states (2 atoms): 9 s on 8 vCPUs (AMD EPYC).", "ωB97M-V single point of a molecule in the DFT code, with a search for lower electronic states (2 atoms): 25 s on 8 vCPUs (AMD EPYC).", "HSE06-D3(BJ) single point of a molecule in the DFT code, with a search for lower electronic states, 2 runs (22 to 23 atoms): 28 to 97 s each on 16 vCPUs (AMD EPYC, Intel Xeon).", "ωB97M-V single point of a molecule in the DFT code, with a search for lower electronic states, 2 runs (22 to 23 atoms): 150 to 285 s each on 16 vCPUs (Intel Xeon).", "rev-vdW-DF2 single point, with a search for lower electronic states, 3 runs (165 to 167 atoms): 59 to 127 s each on 16 vCPUs (AMD EPYC, Intel Xeon).", "optB88-vdW single point, with a search for lower electronic states, 3 runs (165 to 167 atoms): 69 to 237 s each on 16 vCPUs (AMD EPYC).", "HSE06-D3(BJ) single point, with a search for lower electronic states, 3 runs (165 to 167 atoms): 489 to 1,034 s each on 16 vCPUs (AMD EPYC, Intel Xeon).", "ωB97M-V single point, with a search for lower electronic states, 3 runs (165 to 167 atoms): 2,085 to 3,028 s each on 16 vCPUs (AMD EPYC, Intel Xeon).", "rev-vdW-DF2 single points on 4 structures in the DFT code, with a search for lower electronic states, 2 runs (167 atoms): 621 to 1,151 s each on 16 vCPUs (Intel Xeon).", "optB88-vdW single points on 4 structures in the DFT code, with a search for lower electronic states, 2 runs (167 atoms): 758 to 1,630 s each on 16 vCPUs (Intel Xeon).", "HSE06-D3(BJ) single points on 4 structures in the DFT code, with a search for lower electronic states, 2 runs (167 atoms): 2,870 to 6,201 s each on 16 vCPUs (Intel Xeon).", "a run of the DFT code that needed more memory, 2 runs (145 to 167 atoms): 2,003 to 4,948 s each on 16 vCPUs (AMD EPYC, Intel Xeon).", "ωB97M-V single points on 4 structures in the DFT code, with a search for lower electronic states, 2 runs (167 atoms): 6,274 to 7,183 s each on 32 vCPUs (AMD EPYC, Intel Xeon).", "r²SCAN+rVV10 force constants by finite differences in the DFT code, 16 runs (144 to 167 atoms): 115 to 4,158 s each on 16 vCPUs (AMD EPYC, Intel Xeon).", "r²SCAN+rVV10 force constants by finite differences in the DFT code, 2 runs (2 to 23 atoms): 25 to 3,343 s each on 8 vCPUs (AMD EPYC, Intel Xeon)."]}